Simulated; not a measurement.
{"step": "Ni(CH2CHCH2)(Cp)* → Ni(CH2CHCH2)* + (Cp)*", "covered_by": "CH3*, 6 in the cell, or 5.2 a nm²", "abbreviations": {"Cp": "cyclopentadienyl, C5H5"}, "face": "NiSi₂(111)", "about": "Part of a network of reactions for the thermal atomic layer deposition of NiSi2 on itself. The slab was cut from the crystal at rev-vdW-DF2's lattice (a = 5.437 Å), and is 10.9 Å thick, with its lowest 50% of atoms held and Si outermost. In rev-vdW-DF2 it had the lowest surface energy of 18 endings of 9 low-index faces that aren't polar, each in its smallest cell, at chemical potentials midway between those of the film's equilibria with its two neighbouring solids. In rev-vdW-DF2's tests of this slab with Cl, CO and an adatom, a finer k-mesh than the energies' moved an energy of adsorption by up to 0.02 eV (2.5%), a wider cell (where the site was the same) by 0.009 eV (1.1%), and more held layers by 0.01 eV (1.2%), where the percentages are of those energies' mean size.", "method": "Plane-wave PAW DFT in our DFT code. rev-vdW-DF2 made the structures and vibrations, from starts that learned potentials proposed, and r²SCAN+rVV10, optB88-vdW and RPBE are single points on those structures. optB88-vdW is close kin to rev-vdW-DF2, so their agreement shows little. RPBE has no dispersion, so it binds large fragments too weakly, to the slab and to each other. A star marks what is adsorbed. Energies are electronic, with no zero-point energy unless they say so. PET-MAD ran with D3 dispersion. The slab is Ni36Si72, with its lowest 54 atoms held, in a cell of 1.15 nm² by 30 Å, with a dipole correction. Its k-mesh is 2×2 shifted for structures and 3×3 shifted for energies, which are extrapolated from a Gaussian smearing of 0.2 eV. Each energy had a search for lower electronic states. rev-vdW-DF2's also tested for a magnet, and the other methods have spin only where it found one. In a bond or a structure the slab's atoms are marked (s) and the layer's (l), and z is from the slab's highest atom under the layer alone. Atoms count as bonded within 1.22 times the sum of their covalent radii plus 0.1 Å, and hollows of different stacking aren't told apart. Wavenumbers are with the slab held still, so by the reduced mass the stretch of a bond to one of its atoms is too low, by up to about half where that atom is much the lighter. The layer is held still too, so the stretch of a heavy atom's bond to one of its light atoms can be several times too low. The layer's copies are spectators, and whatever the equation names is added to them. Every structure has that same count, which stay whole on the slab but are arranged anew, and its energy is taken against the layer alone, as its own search arranged it, which needn't be the lowest way. What is added can squeeze the spectators into the rest of a small cell, which can cost more than on a wide face at this coverage. Only a metal atom that is added, bare or in a complex, may bond to spectators, and not if one of its ligands is their like. Any other bond to one counts as another species, and so as another step. Whether such a layer would form, or last at a process's temperature, isn't tested here. Each reactant and product is at its lowest found, in a cell of its own with the whole layer. But Ni(CH2CHCH2)(Cp)* was sought by landing the free molecule, so a lower form may lie behind a barrier. A path may pass through such a form, and the values still count from the given one.", "the_layer_alone_in_rev-vdW-DF2": {"copies_by_their_bonds": {"C to 1 Si": 6}}, "search": "The learned potential PET-MAD began 32 scans, tried tops in 128 further arrangements of the spectators, and refined the lowest. DFT tried 2 of its lowest paths, and a lower one may exist. Moves between sites, of the spectators too, are taken to be faster than the step.", "known_errors": ["Against 15 barriers of small molecules on Ru, Rh, Ir and NiAl, derived from measurements (three are those of functionals that match molecular beams, one of them RPBE), the mean absolute error was 0.41 eV (46% of the mean size) in rev-vdW-DF2, 0.50 (55%) in r²SCAN+rVV10, 0.35 (39%) in optB88-vdW and 0.16 (18%) in RPBE. On average rev-vdW-DF2 put the 7 from the gas 0.56 eV (77%) too low, the 5 splittings on the surface 0.29 eV (31%) too low and the 3 recombinations 0.28 eV (22%) too high. In rev-vdW-DF2, 29 differences between them of over 0.2 eV (0.87 on average) were 58% off, and 86% had the right sign. So rev-vdW-DF2 missed our pass mark (0.2 eV and 25%, with differences under 50% off and 85% right in sign). RPBE met it. Trends between faces are barely tested. No measured case had a halogen, a precursor or a large ligand, or was on Mo or a silicide.", "In all 26 whole reactions that were checked against tabulated enthalpies (of metal halides, carbonyls and RuO₄), all four methods put the way from the gaseous precursor to the film too far uphill, by a mean 1.6 to 1.9 eV a molecule (47% to 57% of the mean size). Their spread doesn't show this error, and how it's shared among the steps is unknown.", "That check is of clean faces. Among spectators only two values were checked, water's binding among O on Ru and CO's barrier to burning among O on Rh (with 0.44 of a layer, against the measured 0.5), and the mean absolute error was 0.18 eV (20% of the mean size) in rev-vdW-DF2, 0.33 (37%) in r²SCAN+rVV10, 0.18 (21%) in optB88-vdW and 0.27 (30%) in RPBE. These are too few for a pass.", "A lower arrangement may exist. A fragment that is no step's reactant has seldom had such a start.", "Of 161 random states and tops on covered faces, a search twice as long from another seed found one lower by over 0.1 eV for 29 (18%), by 1.12 eV at most, and only a higher one for 25. It found one for 1 of the 2 that had none.", "In 14 random cases with no spin in the narrower cells, VASP's r²SCAN+rVV10 gave the saddles' heights over their two ends within 0.008 eV of this program's on average (1.0% of their mean size), and 0.04 eV at worst."], "outcome": "The top is a saddle that was converged on DFT's forces, with a negative curvature along its mode. DFT relaxations from its two sides gave the structures before and after it. Those could stop at 0.05 eV/Å, so either may be a shelf and no true minimum. It's the highest point of a path of several stages, not all of which DFT followed. The reactants are still whole on both sides of this saddle, so it only changes how they're bound. A further search went on from there towards the products, and its top lies 0.64 eV lower in rev-vdW-DF2.", "top_above_the_reactants_eV": {"covered": {"rev-vdW-DF2": 0.73, "r²SCAN+rVV10": 0.71, "optB88-vdW": 0.67, "RPBE": 0.5, "range": "0.23 eV, 35% of their mean size (0.06 eV without RPBE)"}, "clean": {"rev-vdW-DF2": 0.43, "r²SCAN+rVV10": 0.59, "optB88-vdW": 0.4, "RPBE": 0.46}}, "top_above_the_free_molecule_eV": {"covered": {"rev-vdW-DF2": 0.01, "r²SCAN+rVV10": -0.2, "optB88-vdW": -0.23, "RPBE": 1.88, "range": "2.11 eV, 364% of their mean size (0.24 eV without RPBE)", "signs": "differ, but only by RPBE's"}, "clean": {"rev-vdW-DF2": -1.28, "r²SCAN+rVV10": -1.35, "optB88-vdW": -1.44, "RPBE": 0.01}}, "rise_of_the_top_from_the_clean_face_eV": {"rev-vdW-DF2": 1.29, "r²SCAN+rVV10": 1.15, "optB88-vdW": 1.21, "RPBE": 1.87, "range": "0.72 eV, 52% of their mean size (0.14 eV without RPBE)", "signs": "agree"}, "entrance": "PET-MAD pressed the molecule through the layer onto the slab and lifted it off in several ways, and DFT relaxed only the highest point of the lowest one or two, with the height of its centre held and springs that keep its bonds from stretching far, which can raise it. A point whose layer then moved by over 0.8 Å is passed over, so the easiest way in may be lower. It lay 3.8 Å from the slab, and at -0.25 eV against the free molecule in rev-vdW-DF2. So no clear barrier over the gas was seen, but the potential may hide one further in. The layer moved by up to 0.6 Å in that relaxation, so a point further in may lie higher.", "rates": {"about": "By transition-state theory, at kT/h over the highest in free energy of the top and the two sides, with no tunnelling, diffusion or count of equivalent paths. Where two fragments meet, a constant is per site, and is to be multiplied by both coverages. The adsorbate's atoms vibrate harmonically on a rigid slab, with imaginary modes and those under 50 cm⁻¹ raised to that, which understates the entropy of what is loosely bound. They leave out the layer's own vibrations and the entropy of its arrangements. The products apart have no energy here, so no rise to them is counted.", "°C": [200, 300, 400], "forward": {"rev-vdW-DF2_zero_point_change_to_the_top_eV": -0.07, "rev-vdW-DF2_prefactor_over_the_top_at_300_°C_per_s": "5.0e+13", "log10_rate_constant_per_s": {"rev-vdW-DF2": [6.6, 7.9, 8.9], "r²SCAN+rVV10": [6.8, 8.1, 9.0], "optB88-vdW": [7.3, 8.5, 9.3], "RPBE": [9.0, 9.9, 10.5], "range": [2.4, 2.0, 1.6], "range_without_RPBE": [0.7, 0.6, 0.4]}}, "from_the_gas": {"about": "Of an ideal gas that is trapped at every collision, and then either leaves or takes this step, on 15 sites a nm². It assumes a free way to where the path begins, which may be a ready hole in the layer, so the real chance may be orders of magnitude lower.", "collisions_per_site_and_s_at_10_Pa": [6300.0, 5700.0, 5300.0], "log10_chance_per_collision_if_the_way_in_is_free": {"rev-vdW-DF2": [-5.6, -5.4, -5.3], "r²SCAN+rVV10": [-3.3, -3.6, -3.7], "optB88-vdW": [-3.0, -3.3, -3.5], "RPBE": [-25.5, -21.9, -19.3], "range": [22.5, 18.6, 15.8], "range_without_RPBE": [2.6, 2.1, 1.8]}}}, "in_rev-vdW-DF2": {"apart": {"Ni(CH2CHCH2)(Cp)*": "Ni to 1 Si; C to 1 Si", "(Cp)*": "C to 1 Si"}, "along_the_path": {"before": {"eV_against_the_top_on_the_structures_mesh": -0.7, "parting_Ni1–C16_Å": 2.2, "bonded": "Ni to 1 Si; C to 1 Si"}, "top": {"eV_against_the_top_on_the_structures_mesh": 0.0, "parting_Ni1–C16_Å": 2.08, "bonded": "Ni to 1 Si; C to 1 Si"}, "after": {"eV_against_the_top_on_the_structures_mesh": -0.04, "parting_Ni1–C16_Å": 2.1, "bonded": "Ni to 1 Ni and 1 Si; C to 1 Si"}}, "at_the_top": {"bonds_to_the_slab_Å": {"Ni1–Si(s)": [2.24], "C7–Si(s)": [1.93]}, "own_bonds_Å": {"Ni1–C2": 2.02, "Ni1–C5": 2.19, "C2–C5": 1.38, "C5–C7": 1.49, "C10–C12": 1.43, "C12–C14": 1.4, "Ni1–C16": 2.08, "C14–C16": 1.44, "C10–C18": 1.39, "C16–C18": 1.45}, "bader_charge_e": -0.75, "bader_charges_e": {"Ni1": 0.29, "C2": -0.1, "C5": -0.09, "C7": -0.6, "C10": -0.05, "C12": -0.07, "C14": -0.11, "C16": -0.15, "C18": -0.07}, "work_function_eV": {"the_layer_alone": 4.17, "with_it": 4.26}, "moment_of_the_cell_μB": 0.57, "wavenumbers_cm-1": "65i 52 69 83 101 111 127 136 161 167 203 277 301 380 432 540 570 589 645 704 705 708 752 800 809 812 862 876 916 941 982 999 1016 1028 1048 1071 1110 1167 1240 1249 1305 1309 1366 1381 1397 1446 1508 2919 3011 3029 3043 3072 3105 3114 3126 3134 3138", "to_the_nearest_spectators_Å": ["H9–H(l) 1.89", "H8–H(l) 2.07", "H8–H(l) 2.18"], "structure_Å": "Ni1 0.00 0.00 1.92; C2 -0.95 1.65 2.58; H3 -1.56 1.28 3.40; H4 -1.50 2.07 1.74; C5 0.38 2.00 2.74; H6 0.88 1.71 3.67; C7 1.04 3.05 1.91; H8 0.69 4.05 2.24; H9 2.13 3.05 2.07; C10 1.11 -1.53 4.75; H11 1.89 -1.43 5.50; C12 1.08 -2.51 3.71; H13 1.83 -3.28 3.55; C14 -0.07 -2.30 2.93; H15 -0.43 -2.94 2.13; C16 -0.77 -1.16 3.46; H17 -1.84 -1.01 3.35; C18 -0.01 -0.72 4.61; H19 -0.29 0.11 5.26; Si(s) -1.16 -0.35 0.04; Si(s) 0.78 3.00 0.00; H(l) 3.93 2.52 2.32; H(l) -0.53 5.71 2.36; H(l) 1.61 6.03 2.23"}}, "notes": ["On the clean face, the reactants are still whole on both sides of the saddle, so it only changes how they're bound.", "The two faces' tops are bound in unlike ways, so their difference includes a change of path.", "In RPBE the reactant lies above the free molecule at this structure, so barriers and rates from that state mean little there."], "run_times": ["a search for a fragment's layers with the learned potential PET-MAD (180 atoms): 7,710 s on 16 vCPUs (AMD EPYC).", "anneals by molecular dynamics, and relaxations with a learned potential, and not DFT (132 atoms): 97 s on one shared H100.", "relaxations with a learned potential, and not DFT (132 atoms): 1 s on one shared H100.", "rev-vdW-DF2 relaxation of a slab in our DFT code, 3 runs (132 atoms): 87 to 113 s each on 16 vCPUs (AMD EPYC).", "rev-vdW-DF2 single point on a slab in our DFT code, with a search for lower electronic states, 3 runs (132 atoms): 112 to 575 s each on 16 vCPUs (AMD EPYC, Intel Xeon).", "a search for a fragment's poses with the learned potential PET-MAD (127 atoms): 819 s on 16 vCPUs (AMD EPYC).", "a search for a step's saddles with the learned potential PET-MAD, 3 runs (127 to 151 atoms): 2,595 to 6,832 s each on 16 vCPUs (AMD EPYC, Intel Xeon).", "a search for a fragment's poses among spectators with the learned potential PET-MAD (151 atoms): 2,087 s on 16 vCPUs (Intel Xeon).", "rev-vdW-DF2 search for a saddle and its ends in our DFT code, with the learned potential PET-MAD choosing the steps, 2 runs (151 atoms): 1,677 to 3,927 s each on 16 vCPUs (Intel Xeon).", "r²SCAN+rVV10 single point on a slab in our DFT code, with a search for lower electronic states (132 atoms): 295 s on 16 vCPUs (Intel Xeon).", "optB88-vdW single point on a slab in our DFT code, with a search for lower electronic states (132 atoms): 144 s on 16 vCPUs (Intel Xeon).", "RPBE single point on a slab in our DFT code, with a search for lower electronic states (132 atoms): 96 s on 16 vCPUs (Intel Xeon).", "rev-vdW-DF2 single point on a slab in our DFT code, with a search for lower electronic states (151 atoms): 850 s on 32 vCPUs (Intel Xeon).", "r²SCAN+rVV10 single point on a slab in our DFT code, with a search for lower electronic states (151 atoms): 376 s on 32 vCPUs (Intel Xeon).", "optB88-vdW single point on a slab in our DFT code, with a search for lower electronic states (151 atoms): 601 s on 32 vCPUs (Intel Xeon).", "RPBE single point on a slab in our DFT code, with a search for lower electronic states (151 atoms): 414 s on 32 vCPUs (Intel Xeon).", "rev-vdW-DF2 force constants of an adsorbate by finite differences in our DFT code, 4 runs (151 atoms): 1,032 to 2,276 s each on 16 vCPUs (AMD EPYC, Intel Xeon)."]}